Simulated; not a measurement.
{"formula": "RbBa2USe5", "space_group": "Immm", "property": "magnetic ground state among collinear orders", "method": {"name": "r²SCAN+rVV10", "program": "dft", "known_error": "On compounds of Ce, Yb and the actinides in our tests, it told rightly whether a magnet has a net moment or is an antiferromagnet in 29 of 41, and gave moments to 30 of 43 that have no magnetic order. Its competing phases and elements may have used any of our builds. Put on one zero, their energies agreed within 0.13 meV per atom in nine of ten, but about one magnetic run in fifty ended in another state."}, "notes": ["The moments are spins alone, and a site's is that within a sphere whose radius is about 0.4 of its atom's shortest bond.", "A label such as Se2 counts that element's sites, in the structure's order.", "The values with spin–orbit coupling rest on a further run, with no atom moved and the spins started along c. All the others leave it out. A small change in an actinide's spin doesn't show that the coupling matters little.", "A partly filled 5f shell has several states in r²SCAN, and a calculation can end in one that is up to 0.1 eV per atom above the lowest, with another gap and another ranking of the magnetic orders.", "The moments on uranium are the spins alone, without the orbital moment, which opposes the spin and is usually as large or larger. The real moments on uranium, and their order, may be quite different, or they may vanish.", "r²SCAN puts the filled 5f levels of uranium too high and the empty ones too low, so the real gap may be much wider than r²SCAN's.", "With spin–orbit coupling a gap in r²SCAN+rVV10 is usually too narrow, so it needn't be nearer the real one than the gap without."], "caution": "Some of these results are doubtful; see the notes after them.", "structure": {"cell": {"a": 5.338, "b": 7.835, "c": 15.393}, "sites": [["Rb", "2a", 0, 0, 0], ["Ba", "4j", 0.5, 0, 0.2897], ["U", "2c", 0.5, 0.5, 0], ["Se", "2d", 0.5, 0, 0.5], ["Se", "8l", 0, 0.2371, 0.3691]], "relaxed_in": "r²SCAN+rVV10", "starting_structure": "a calculated one from the Alexandria database"}, "values": {"magnetic_order": "antiferromagnetic", "kind_of_order_is_decided_in_this_method": true, "net_moment_μB_per_formula_unit": 0.0, "site_moments_μB": {"U": [1.28, -1.28], "Se2": [0.05, -0.05]}, "with_spin_orbit": {"sizes_of_spin_moments_μB": {"U": 1.17}}, "without_it_on_the_same_k_points": {"sizes_of_spin_moments_μB": {"U": 1.28}}, "list_of_orders": [{"order": "the ground state's order (spins opposed in all of the U–U pairs at 5.34 Å, all at 7.83 Å and half at 9.04 Å)", "energy_meV_per_magnetic_atom": -11.3}, {"order": "spins opposed in all of the U–U pairs at 5.34 Å, none at 7.83 Å and half at 9.04 Å", "energy_meV_per_magnetic_atom": -10.5}, {"order": "spins opposed in none of the U–U pairs at 5.34 Å, all at 7.83 Å and half at 9.04 Å", "energy_meV_per_magnetic_atom": -1.0}, {"order": "spins opposed in none of the U–U pairs at 5.34 Å, none at 7.83 Å and all at 9.04 Å", "energy_meV_per_magnetic_atom": -0.7}, {"order": "parallel spins", "energy_meV_per_magnetic_atom": 0}]}, "ground_state": {"method": "r²SCAN+rVV10", "program": "dft", "energy_above_hull_meV_per_atom": 33}, "notes_on_the_results": {"notes": ["By their coarse meshes of k-points, the list's energies can be several meV off.", "Spins are opposed in all of the U–U pairs at 5.34 Å. The spins form alternating (110) layers, 4.4 Å apart. The pairs that Se bridges at over 140° are U–Se–U at 5.34 Å (180°), all opposed.", "This is the lowest state found from six collinear starts. The list's distances and energies, per U, are from rougher runs with fewer k-points, on the structure relaxed from parallel spins. With the two compared states relaxed and with the full k-points, this state lies 11.4 meV per U below parallel spins. The list leaves out the state without moments, which lies at +740."]}}